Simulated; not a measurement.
{"material": "V(110) on YOF(0001) (rhombohedral oxyfluoride structure)", "family": "metal films on oxides and halides", "design": {"metal": "V(110)", "substrate": "YOF(0001)"}, "interface": "V(110) on YOF(0001) (rhombohedral oxyfluoride structure)", "metal_structure": "bcc", "model": "A clean film on a clean face, at 0 K. It is strained to a common cell with at least six of its atoms to a layer, and never to a smaller one or a multiple of that, even where the two lattices match, so it usually meets the face at many different sites. The work of adhesion is the work to part them, or twice the metal's surface energy if that is less. The contact angle follows from it by the Young–Dupré equation.", "method": "r²SCAN+rVV10 with PAW at 450 eV, in the DFT code. The learned potential PET-MAD searched for the face's reconstruction and the film's placing, and DFT relaxed the lowest that it found, with the ceramic's lower half held and the film's outer layers rigid. There is no dipole correction. Each material's crystal and surface energy, and an insulator's band edges, were calculated once beforehand, and aren't among this design's timed runs.", "check_against_measurements": {"summary": "The work of adhesion was compared with published wetting, mostly read at second hand (Harding 1970, Ogino 1973, Li 1992, Gladkikh 2015, and others). Nearly all is of liquid drops, whose works were divided by 0.78, the median ratio of the liquids' measured tensions to the calculated surface energies. On 46 pairs, changes were 0.73 J/m² off, against 0.84 for predicting none, but changes of substrate alone were no better than predicting none, and Fe, Co and Ni on silica came out about 1 J/m² too low. So the least change is supported only for a change of metal. A single contact angle, fitted to all pairs, does better, at 0.60. Pairs that reacted in the laboratory were left out, though some are allowed here, such as Ti on MgO. The angle was not scored, and the height and the barrier are unchecked. Three pairs that were found later, on Y₂O₃ and BaTiO₃, were missed by 0.4 to 0.6 J/m², and leave those figures nearly as they are. Only 16 of the listed crystals were compared, so the rest are unchecked, as are films of Sb, Bi and compounds.", "properties": {"work of adhesion": {"bar": "missed, with an error in a change of 0.73 J/m² where at most 0.45 was allowed, and 73% of signs right where 80% were needed", "least_change_taken_as_resolved": "0.8 J/m²"}}, "failed": {"a work of adhesion's change between two substrates": "an error in a change of 0.68 J/m², against a bar of 0.45 and 0.60 for predicting no change"}}, "work_of_adhesion_J_per_m2": 0.7, "work_to_part_J_per_m2": 0.7, "work_to_part_before_sides_relax_J_per_m2": 0.99, "work_to_part_by_PET_MAD_J_per_m2": 0.66, "given_back_as_sides_relax_J_per_m2": {"film": 0.22, "ceramic": 0.06}, "contact_angle_degrees": 139, "metal_surface_energy_J_per_m2": 2.92, "ceramic_surface_energy_mean_of_both_faces_J_per_m2": 0.68, "first_layer_above_highest_ceramic_atom_angstrom": 2.21, "first_layer_to_nearest_ceramic_atom": {"V–F": {"least_angstrom": 2.13, "mean_angstrom": 2.67, "film_atoms": 8, "film_atoms_near_the_least": 4, "near_means_within_angstrom": 0.35}, "V–Y": {"least_angstrom": 3.49, "mean_angstrom": 3.63, "film_atoms": 8, "film_atoms_near_the_least": 7, "near_means_within_angstrom": 0.35}, "V–O": {"least_angstrom": 3.97, "mean_angstrom": 4.13, "film_atoms": 8, "film_atoms_near_the_least": 7, "near_means_within_angstrom": 0.35}}, "in_the_top_angstrom_of_a_cell_of_the_bare_face": "1 F", "area_angstrom2": 49.7, "film_principal_strains": [0.0231, -0.0312], "angle_as_laid_between_film_shortest_in_plane_bond_and_face_shortest_repeat_degrees": 8.9, "k_mesh": [4, 4, 1], "electron_barrier_with_HSE06_edges_eV": 2.35, "ceramic_HSE06_gap_on_its_mesh_eV": 6.66, "barrier_range_over_the_middle_atoms_eV": 0.23, "barrier_definition": "The bulk's HSE06 conduction edge, lined up on the electrostatic potential at the slab's middle atoms, less the slab's r²SCAN+rVV10 Fermi level. The range is the span of those atoms' line-ups. That span is between single sites of a thin, relaxed slab, and isn't the mean's error. In 173 test designs the innermost atoms alone moved the mean by at most about 0.25 eV.", "bulk_HSE06_and_r2SCAN_edges_seconds_on_16_CPUs": 13, "crystals": ["YOF is indexed in R-3m, with a = 3.786 Å, c = 18.834 Å, as DFT relaxed it. It started from the Crystallography Open Database's entry 2106385, which PET-MAD relaxed first."], "structure_relaxed_by_PET_MAD": {"cell_angstrom": [[5.679, 3.279, 0.0], [-3.786, 6.558, 0.0], [0.0, 0.0, 30.883]], "elements": ["F", "F", "F", "F", "Y", "Y", "Y", "Y", "O", "O", "O", "O", "O", "O", "O", "O", "Y", "Y", "Y", "Y", "F", "F", "F", "F", "F", "F", "F", "F", "Y", "Y", "Y", "Y", "O", "O", "O", "O", "O", "O", "O", "O", "Y", "Y", "Y", "Y", "F", "F", "F", "F", "V", "V", "V", "V", "V", "V", "V", "V", "V", "V", "V", "V", "V", "V", "V", "V", "V", "V", "V", "V", "V", "V", "V", "V", "V", "V", "V", "V", "V", "V", "V", "V"], "positions_angstrom": [[3.785, 6.556, 5.5], [-0.001, 6.556, 5.5], [1.892, 9.835, 5.5], [1.892, 3.278, 5.5], [-0.0, 4.37, 6.562], [1.892, 7.649, 6.562], [-1.894, 7.649, 6.562], [3.786, 4.37, 6.562], [1.892, 5.464, 7.126], [-1.894, 5.464, 7.126], [-0.001, 8.742, 7.126], [-0.001, 2.185, 7.126], [-0.0, 4.371, 8.813], [1.893, 7.65, 8.813], [-1.893, 7.65, 8.813], [3.786, 4.371, 8.813], [1.893, 5.464, 9.375], [-1.893, 5.464, 9.375], [-0.0, 8.743, 9.375], [-0.0, 2.185, 9.375], [-1.893, 3.279, 10.426], [-0.0, 6.558, 10.426], [0.0, 0.0, 10.426], [1.893, 3.279, 10.426], [1.89, 5.466, 11.842], [-1.888, 5.459, 11.846], [3.796, 2.19, 11.842], [0.006, 2.194, 11.855], [3.785, 6.572, 12.842], [0.015, 6.556, 12.84], [1.902, 9.837, 12.823], [1.892, 3.277, 12.83], [0.005, 4.38, 13.464], [1.889, 7.648, 13.442], [-1.862, 7.644, 13.428], [3.777, 4.383, 13.418], [3.782, 6.591, 15.18], [0.025, 6.551, 15.228], [1.917, 9.851, 15.104], [1.876, 3.247, 15.162], [0.013, 4.361, 15.7], [1.904, 7.683, 15.685], [-1.892, 7.647, 15.664], [3.796, 4.365, 15.629], [2.003, 5.252, 16.867], [-2.002, 5.619, 16.867], [0.159, 8.835, 16.825], [-0.148, 2.137, 16.838], [3.788, 12.013, 19.174], [1.232, 11.57, 18.825], [-1.451, 11.312, 18.821], [1.686, 14.056, 19.301], [-0.967, 13.629, 19.221], [-3.593, 13.266, 19.174], [-0.467, 15.99, 18.825], [0.685, 9.203, 18.81], [-0.827, 7.72, 21.085], [2.241, 10.567, 21.032], [-0.341, 10.178, 21.034], [2.737, 13.022, 21.121], [0.132, 12.604, 21.12], [-2.476, 12.22, 21.131], [0.572, 15.097, 21.134], [-2.029, 14.694, 21.099], [3.792, 12.013, 23.279], [1.189, 11.603, 23.279], [-1.414, 11.193, 23.279], [1.662, 14.062, 23.279], [-0.941, 13.652, 23.279], [-3.544, 13.242, 23.279], [-0.468, 16.111, 23.279], [0.716, 9.144, 23.279], [-0.822, 7.709, 25.383], [2.254, 10.578, 25.383], [-0.349, 10.168, 25.383], [2.727, 13.037, 25.383], [0.124, 12.628, 25.383], [-2.479, 12.218, 25.383], [0.597, 15.086, 25.383], [-2.006, 14.677, 25.383]]}, "structure_relaxed_by_DFT": {"cell_angstrom": [[5.679, 3.279, 0.0], [-3.786, 6.558, 0.0], [0.0, 0.0, 30.883]], "elements": ["F", "F", "F", "F", "Y", "Y", "Y", "Y", "O", "O", "O", "O", "O", "O", "O", "O", "Y", "Y", "Y", "Y", "F", "F", "F", "F", "F", "F", "F", "F", "Y", "Y", "Y", "Y", "O", "O", "O", "O", "O", "O", "O", "O", "Y", "Y", "Y", "Y", "F", "F", "F", "F", "V", "V", "V", "V", "V", "V", "V", "V", "V", "V", "V", "V", "V", "V", "V", "V", "V", "V", "V", "V", "V", "V", "V", "V", "V", "V", "V", "V", "V", "V", "V", "V"], "positions_angstrom": [[3.785, 6.556, 5.5], [-0.001, 6.556, 5.5], [1.892, 9.835, 5.5], [1.892, 3.278, 5.5], [-0.0, 4.37, 6.562], [1.892, 7.649, 6.562], [-1.894, 7.649, 6.562], [3.786, 4.37, 6.562], [1.892, 5.464, 7.126], [-1.894, 5.464, 7.126], [-0.001, 8.742, 7.126], [-0.001, 2.185, 7.126], [-0.0, 4.371, 8.813], [1.893, 7.65, 8.813], [-1.893, 7.65, 8.813], [3.786, 4.371, 8.813], [1.893, 5.464, 9.375], [-1.893, 5.464, 9.375], [-0.0, 8.743, 9.375], [-0.0, 2.185, 9.375], [-1.893, 3.279, 10.426], [0.0, 6.558, 10.426], [0.0, 0.0, 10.426], [1.893, 3.279, 10.426], [1.884, 5.464, 11.796], [-1.897, 5.458, 11.8], [3.787, 2.188, 11.795], [-0.001, 2.191, 11.805], [3.78, 6.572, 12.844], [0.002, 6.551, 12.849], [1.894, 9.833, 12.821], [1.88, 3.276, 12.836], [-0.002, 4.378, 13.425], [1.877, 7.643, 13.407], [-1.876, 7.645, 13.398], [3.771, 4.379, 13.388], [3.78, 6.595, 15.12], [0.003, 6.546, 15.174], [1.903, 9.842, 15.056], [1.864, 3.252, 15.115], [-0.006, 4.363, 15.719], [1.889, 7.669, 15.682], [-1.907, 7.654, 15.672], [3.79, 4.359, 15.624], [2.014, 5.323, 16.736], [-2.026, 5.592, 16.775], [0.106, 8.812, 16.75], [-0.114, 2.141, 16.725], [3.807, 12.019, 19.159], [1.295, 11.565, 18.804], [-1.46, 11.382, 18.779], [1.672, 14.062, 19.263], [-0.943, 13.585, 19.119], [-3.568, 13.2, 19.14], [-0.48, 15.984, 18.801], [0.718, 9.241, 18.844], [-0.809, 7.728, 21.054], [2.247, 10.552, 21.007], [-0.327, 10.187, 21.004], [2.73, 13.013, 21.086], [0.118, 12.586, 21.061], [-2.478, 12.236, 21.078], [0.57, 15.082, 21.084], [-2.003, 14.699, 21.049], [3.791, 12.012, 23.162], [1.188, 11.602, 23.162], [-1.415, 11.192, 23.162], [1.661, 14.061, 23.162], [-0.942, 13.652, 23.162], [-3.545, 13.242, 23.162], [-0.469, 16.111, 23.162], [0.714, 9.143, 23.162], [-0.824, 7.709, 25.266], [2.252, 10.578, 25.266], [-0.35, 10.168, 25.266], [2.726, 13.037, 25.266], [0.123, 12.627, 25.266], [-2.48, 12.217, 25.266], [0.596, 15.086, 25.266], [-2.007, 14.676, 25.266]]}, "run_times": ["search of a film's placings with PET-MAD (80 atoms): 66 s on 16 vCPUs (AMD EPYC).", "r²SCAN+rVV10 relaxation of a slab, 5 runs (32 to 80 atoms): 30 to 354 s each on 16 vCPUs (AMD EPYC, Intel Xeon).", "r²SCAN+rVV10 levels of a slab (80 atoms): 77 s on 16 vCPUs (AMD EPYC)."]}